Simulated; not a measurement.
{"formula": "SnTe2S6", "space_group": "C2/m", "property": "lattice thermal conductivity", "of": {"temperature_K": 300}, "method": {"name": "harmonic phonons by finite displacements in r²SCAN+rVV10", "program": "Our DFT code for the forces and phonopy 4.13 for the interpolation, with our own scripts for the force constants and sums", "known_error": "In our tests of r²SCAN, 11 of 136 crystals with a measured structure had an imaginary mode, and in 7 crystals whose lowest mode was at 20i to 73i cm⁻¹, VASP's lay within 9 cm⁻¹ of it."}, "notes": ["Wavevectors q are in the reciprocal axes of the conventional cell.", "The values leave out spin–orbit coupling.", "The remaining notes are on the crystal's structure and ground state.", "Without spin–orbit coupling, a narrow gap in r²SCAN+rVV10 of a compound of Sb, Te, Hg or Tl can be too wide as well as too narrow."], "caution": "Some of these results are doubtful; see the notes after them.", "values": {"conductivity_W_per_m_K": null}, "structure": {"cell": {"a": 16.111, "b": 3.753, "c": 7.366, "beta": 100.21}, "sites": [["Sn", "2a", 0, 0, 0], ["Te", "4i", 0.3361, 0, 0.6772], ["S", "4i", 0.1585, 0, 0.0524], ["S", "4i", 0.1547, 0, 0.5658], ["S", "4i", 0.4973, 0, 0.7528]], "relaxed_in": "r²SCAN+rVV10", "starting_structure": "a calculated one from the Alexandria database"}, "ground_state": {"method": "r²SCAN+rVV10", "program": "our DFT code", "energy_above_hull_meV_per_atom": 63, "magnetic_order": "none"}, "notes_on_the_results": {"notes": ["No conductivity was calculated, since the Boltzmann equation needs every phonon to be real.", "There are imaginary modes at 6 of the 6 wavevectors that were calculated. The lowest calculated mode is 82i cm⁻¹ at q = (1, 0, 1/2). It has 58% of its kinetic energy on S and 42% on Te, and moves the atoms mostly along b. S moves furthest. So the crystal would distort at 0 K, unless zero-point motion prevents it. Heat can make such a structure stable, which harmonic phonons can't show."]}, "run_times": {"this_property": ["Our DFT code, r²SCAN+rVV10 single point, 81 runs: from 7 s (9 atoms, 288 k-points) to 33 s (18 atoms, 144 k-points) on 16 vCPUs, summing to 30 min.", "Our DFT code, r²SCAN DFPT permittivity and Born charges with their ground state (9 atoms, 120 k-points, further k-points of its own for the field's response): 57 s on 16 vCPUs (AMD EPYC).", "phonopy, phonon spectrum and thermal properties from given force constants (9 atoms): 3 s on 4 vCPUs (AMD EPYC).", "phonopy, phonon density of states from given force constants (9 atoms): 2 s on 4 vCPUs (AMD EPYC).", "Together these used 8.2 vCPU-hours."]}}